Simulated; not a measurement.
{"material": "amorphous SiO₂/largely crystalline HfO₂ with an oxide layer of 50% B and 50% Lu", "family": "dipole layers between amorphous silica and largely crystalline hafnia", "design": {"dopant": "B", "codopant": "Lu", "share": 50}, "added_cations_1e14_per_cm2": {"B": 3.63, "Lu": 3.63}, "method": "Learned potentials made this structure. NEP89 quenched the two films, and PET-MAD relaxed them, and then, with every mass set to 25 u, melted the middle of the stack at 5000 K, held it at 3200 K for 4.5 ps, cooled it to 1400 K in 9 ps and then to 100 K, and relaxed it. r²SCAN at 500 eV (PAW, Γ point, dipole correction) then relaxed it for up to 12 steps, towards 0.12 eV/Å. Atoms tagged 0 stayed where the potentials put them, and those tagged 2 moved as one body. The undoped stacks' and crystalline oxides' values were calculated beforehand in the DFT code, with the same PAW files. A threshold shift is the vacuum step of a blank, which is the same stack with a layer of HfO₂, less this stack's.", "check_against_measurements": "This method missed its check: for six elements, differences between mean shifts were 0.32 V off, where 0.25 was allowed and predicting no change gives 0.44. That supports a large change's direction, and not its size. The other quantities are unchecked. No measured shift was compared for B. No measured shift was compared for Lu.", "limits": "There is no silicon channel, gate metal or fixed charge, and the layer was put at the interface by hand. The potentials have no explicit long-range electrostatics. PET-MAD's energies favour large dipoles more than r²SCAN's do, so it probably exaggerates differences between layers. The slab's free faces can set its gap. The melt's height is fixed by an assumed volume for each oxide, which the added thickness mostly repeats.", "note": "This is one small glass. Its step scatters from glass to glass by 0.6 to 1.2 V, depending on the layer, so only the mean of many is a prediction. A state's shares are as the DFT code divides it among the atoms, and another division would give other shares.", "zero_of_the_shifts": "The blank only adds HfO₂ to HfO₂, which should shift nothing, yet its vacuum step lies 0.26 ± 0.05 V from that of the stack with no layer, for an unknown cause. So the zero of these shifts is unsure by about that much, and those from the blank were mostly more negative than the measured ones. This layer's mean shift is negative from the blank and positive from the stack with no layer, so the calculation doesn't show which way it moves a threshold.", "threshold_shift_of_all_cells_V": {"mean": -0.141, "standard_error": 0.079, "cells": 125, "mean_from_the_stack_with_no_layer": 0.133}, "r2SCAN": {"vacuum_step_hafnia_less_silica_eV": -1.126, "slab_gap_eV": 4.383, "highest_filled_state_shares": {"Si": 0.0, "O": 0.92, "Hf": 0.02, "Lu": 0.04, "B": 0.01}, "lowest_empty_state_shares": {"Si": 0.0, "O": 0.39, "Hf": 0.6, "Lu": 0.0, "B": 0.0}, "threshold_shift_V": -0.383, "largest_force_left_eV_per_angstrom": 0.495, "dopants": {"B": {"effective_coordination_number": 2.9, "oxygen_bond_angstrom": 1.366, "share_of_its_oxygens_on_Si": 0.18, "share_of_its_oxygens_on_Hf": 0.64}, "Lu": {"effective_coordination_number": 4.9, "oxygen_bond_angstrom": 2.2, "share_of_its_oxygens_on_Si": 0.35, "share_of_its_oxygens_on_Hf": 0.53}}, "Si_O_Si_bridges": 42, "oxygens_on_one_Si": 12, "O_O_bonds": 0}, "structure_from_the_learned_potentials": {"cell_angstrom": [10.5, 10.5, 29.0], "elements": "Si O O O O O O Si O Si O O Si O Si Si O O O O O O O Si O Si Si Si O Si O O Si O Si O O O Si Si O O O O O O Si Si O O O O O O Si Si O O O O O Si Si O O O O Si O Si O Si O Hf Hf O Hf Hf Hf O O Hf Hf O O Hf Hf O Hf O O O O O O O Hf O Hf Hf O O O Hf O O O O O O Hf O O Hf O O O Hf O O O Hf O O O Hf O Hf O O O O O O O Hf Hf O Hf Hf O O O O O Lu O O Lu O B B O Lu B O O O O O Lu O B O", "tags": "00010101010100010110011010101001110000010110100111100011001011001011111012222121222122121121212221111221221122111111122222211221112121211221211111111111111111111111", "positions_angstrom": [[4.192, 7.309, 6.315], [10.113, 2.678, 6.991], [5.676, 0.878, 5.193], [4.545, 5.399, 12.618], [7.445, 2.252, 6.698], [1.893, 2.716, 13.138], [2.158, 2.069, 6.469], [5.776, 9.935, 10.962], [2.629, 6.923, 6.087], [0.577, 2.421, 12.268], [1.363, 6.406, 8.415], [2.385, 6.083, 10.918], [7.486, 5.762, 8.649], [6.693, 7.176, 8.536], [5.198, 10.013, 6.012], [8.486, 0.265, 9.834], [8.448, 8.192, 6.448], [7.732, 5.548, 10.255], [8.974, 7.874, 11.38], [10.499, 6.681, 6.047], [5.989, 3.708, 5.325], [3.423, 2.835, 10.669], [0.886, 8.198, 10.495], [3.377, 1.341, 7.265], [6.192, 9.598, 18.06], [1.363, 6.176, 6.787], [0.066, 0.098, 13.974], [5.959, 2.256, 6.075], [3.742, 7.865, 12.273], [1.162, 3.162, 7.151], [6.44, 9.789, 7.033], [8.452, 5.625, 12.58], [1.16, 6.644, 10.025], [0.193, 9.303, 12.935], [8.837, 1.728, 7.295], [5.156, 6.067, 5.955], [8.263, 9.516, 8.851], [6.666, 4.734, 7.695], [5.213, 7.354, 9.153], [9.03, 4.279, 13.384], [4.788, 8.552, 5.408], [7.202, 0.212, 10.808], [4.831, 6.266, 10.25], [4.737, 2.256, 7.175], [9.786, 10.331, 10.693], [1.644, 3.34, 8.706], [6.424, 5.077, 6.101], [8.289, 0.318, 16.158], [9.339, 10.321, 15.022], [4.709, 0.647, 10.964], [10.104, 3.724, 12.304], [8.926, 6.031, 7.965], [8.643, 1.626, 8.903], [3.774, 10.405, 6.681], [4.842, 2.245, 11.235], [8.947, 6.27, 11.17], [4.245, 7.67, 7.912], [7.83, 5.786, 5.6], [5.354, 8.823, 9.88], [1.404, 4.589, 6.464], [5.728, 9.207, 12.415], [10.242, 8.948, 11.402], [8.938, 6.659, 6.455], [8.978, 0.225, 6.683], [10.126, 1.32, 12.996], [2.813, 1.052, 8.762], [10.331, 5.82, 10.501], [2.24, 2.251, 9.762], [1.006, 1.942, 10.774], [3.834, 6.382, 11.597], [7.661, 3.425, 13.475], [8.029, 9.513, 7.241], [4.453, 5.296, 17.232], [9.574, 1.446, 23.381], [4.326, 9.279, 22.28], [0.827, 7.84, 23.804], [6.075, 1.444, 23.381], [2.344, 2.386, 14.999], [9.574, 6.695, 23.38], [2.727, 7.48, 18.291], [2.576, 8.162, 21.987], [7.824, 9.282, 22.283], [2.575, 6.692, 23.377], [1.043, 7.012, 16.321], [0.821, 5.399, 23.746], [0.825, 4.028, 22.278], [9.665, 5.732, 19.664], [7.82, 5.402, 23.753], [4.615, 8.176, 18.48], [1.026, 2.879, 16.505], [7.826, 2.594, 23.807], [8.776, 10.042, 17.577], [6.075, 2.914, 21.992], [4.842, 1.893, 19.418], [7.826, 7.843, 23.807], [4.324, 7.84, 23.806], [7.823, 4.032, 22.281], [2.216, 4.666, 15.153], [4.799, 10.012, 15.831], [2.547, 5.752, 19.603], [6.384, 4.299, 18.101], [2.575, 2.912, 21.986], [4.323, 2.591, 23.805], [0.837, 8.234, 18.164], [7.82, 0.152, 23.756], [9.563, 0.192, 21.796], [7.958, 6.859, 20.021], [6.743, 0.04, 15.528], [0.827, 2.59, 23.805], [2.57, 0.188, 21.795], [1.16, 3.181, 18.496], [7.964, 4.312, 20.114], [6.332, 7.072, 18.162], [0.517, 5.05, 16.151], [4.141, 1.464, 15.418], [9.512, 7.302, 18.06], [1.476, 10.118, 17.639], [0.825, 9.278, 22.279], [9.573, 8.166, 21.992], [6.07, 0.191, 21.795], [0.821, 0.149, 23.748], [4.325, 4.029, 22.278], [2.571, 5.438, 21.794], [4.559, 9.344, 20.151], [0.775, 4.337, 20.182], [6.075, 6.692, 23.38], [6.069, 5.441, 21.794], [6.375, 5.652, 19.654], [0.282, 9.412, 19.831], [10.132, 2.005, 18.966], [4.325, 0.149, 23.751], [4.471, 6.423, 19.854], [6.076, 8.165, 21.992], [3.207, 3.611, 19.487], [9.562, 5.442, 21.795], [5.981, 0.307, 19.694], [9.414, 0.344, 19.687], [9.574, 2.916, 21.992], [2.575, 1.442, 23.378], [7.842, 8.316, 18.514], [4.324, 5.398, 23.75], [8.128, 1.916, 16.359], [7.626, 1.444, 19.474], [0.86, 6.866, 19.81], [5.162, 2.569, 12.824], [3.164, 6.408, 16.09], [9.626, 4.717, 14.789], [2.58, 1.565, 18.582], [6.323, 4.434, 12.023], [7.801, 9.5, 20.155], [4.519, 8.788, 12.948], [2.598, 0.25, 17.952], [5.785, 3.886, 15.837], [6.238, 2.284, 14.69], [3.634, 2.359, 19.193], [1.386, 0.594, 14.76], [5.996, 3.103, 10.513], [3.83, 10.257, 17.692], [1.852, 5.03, 17.851], [9.81, 4.522, 17.952], [8.18, 3.053, 18.2], [4.12, 9.328, 14.112], [5.508, 4.5, 16.996], [4.503, 8.095, 16.395]]}, "structure_after_r2SCAN": {"cell_angstrom": [10.5, 10.5, 29.0], "elements": "Si O O O O O O Si O Si O O Si O Si Si O O O O O O O Si O Si Si Si O Si O O Si O Si O O O Si Si O O O O O O Si Si O O O O O O Si Si O O O O O Si Si O O O O Si O Si O Si O Hf Hf O Hf Hf Hf O O Hf Hf O O Hf Hf O Hf O O O O O O O Hf O Hf Hf O O O Hf O O O O O O Hf O O Hf O O O Hf O O O Hf O O O Hf O Hf O O O O O O O Hf Hf O Hf Hf O O O O O Lu O O Lu O B B O Lu B O O O O O Lu O B O", "tags": "00010101010100010110011010101001110000010110100111100011001011001011111012222121222122121121212221111221221122111111122222211221112121211221211111111111111111111111", "positions_angstrom": [[4.192, 7.309, 6.315], [10.113, 2.678, 6.991], [5.676, 0.878, 5.193], [4.418, 5.636, 12.809], [7.445, 2.252, 6.698], [2.081, 2.266, 12.935], [2.158, 2.069, 6.469], [5.718, 10.026, 10.892], [2.629, 6.923, 6.087], [0.67, 2.113, 12.212], [1.363, 6.406, 8.415], [2.339, 6.017, 10.924], [7.486, 5.762, 8.649], [6.693, 7.176, 8.536], [5.198, 10.013, 6.012], [8.478, 0.259, 9.838], [8.448, 8.192, 6.448], [7.712, 5.509, 10.244], [8.943, 7.724, 11.382], [10.499, 6.681, 6.047], [5.989, 3.708, 5.325], [3.366, 2.921, 10.615], [0.796, 8.104, 10.339], [3.377, 1.341, 7.265], [6.37, 8.742, 17.713], [1.363, 6.176, 6.787], [0.306, -0.258, 13.862], [5.959, 2.256, 6.075], [3.683, 8.007, 11.926], [1.162, 3.162, 7.151], [6.44, 9.789, 7.033], [8.542, 5.371, 12.57], [1.116, 6.551, 10.001], [0.341, 9.02, 12.765], [8.837, 1.728, 7.295], [5.156, 6.067, 5.955], [8.263, 9.516, 8.851], [6.666, 4.734, 7.695], [5.213, 7.354, 9.153], [9.142, 3.967, 13.303], [4.788, 8.552, 5.408], [7.187, 0.233, 10.81], [4.816, 6.264, 10.266], [4.737, 2.256, 7.175], [9.728, 10.234, 10.718], [1.644, 3.34, 8.706], [6.424, 5.077, 6.101], [8.427, -0.386, 15.925], [9.651, 9.847, 14.918], [4.721, 0.782, 10.731], [10.231, 3.439, 12.228], [8.926, 6.031, 7.965], [8.643, 1.626, 8.903], [3.774, 10.405, 6.681], [4.769, 2.334, 11.192], [8.939, 6.118, 11.167], [4.245, 7.67, 7.912], [7.83, 5.786, 5.6], [5.389, 8.828, 9.881], [1.404, 4.589, 6.464], [5.501, 9.488, 12.424], [10.202, 8.806, 11.306], [8.938, 6.659, 6.455], [8.978, 0.225, 6.683], [10.269, 1.037, 13.026], [2.813, 1.052, 8.762], [10.329, 5.684, 10.496], [2.215, 2.225, 9.734], [1.004, 1.728, 10.67], [3.771, 6.441, 11.54], [7.768, 3.105, 13.322], [8.029, 9.513, 7.241], [4.585, 4.944, 16.728], [9.731, 0.542, 23.072], [4.483, 8.376, 21.971], [0.984, 6.937, 23.496], [6.232, 0.541, 23.073], [2.711, 1.865, 14.736], [9.731, 5.792, 23.071], [2.868, 6.817, 18.356], [2.733, 7.259, 21.679], [7.981, 8.379, 21.975], [2.732, 5.789, 23.068], [1.608, 6.369, 15.928], [0.979, 4.496, 23.438], [0.982, 3.125, 21.97], [9.879, 4.906, 19.353], [7.977, 4.498, 23.445], [4.82, 7.199, 18.137], [1.347, 2.267, 16.183], [7.983, 1.691, 23.498], [8.911, 9.328, 17.316], [6.232, 2.011, 21.683], [4.848, 1.053, 19.469], [7.983, 6.94, 23.499], [4.481, 6.937, 23.497], [7.98, 3.128, 21.973], [2.55, 4.033, 14.869], [5.069, 9.357, 15.758], [2.685, 5.001, 19.38], [6.366, 3.582, 17.701], [2.732, 2.009, 21.678], [4.48, 1.688, 23.497], [1.079, 7.491, 17.886], [7.977, -0.751, 23.447], [9.72, -0.71, 21.488], [8.2, 6.037, 19.694], [7.006, -0.864, 15.228], [0.984, 1.687, 23.496], [2.728, -0.715, 21.486], [1.251, 2.406, 18.185], [8.073, 3.446, 19.799], [6.615, 6.218, 17.841], [0.896, 4.485, 15.92], [4.518, 0.868, 15.233], [9.768, 6.503, 17.632], [1.79, 9.319, 17.304], [0.982, 8.375, 21.97], [9.731, 7.263, 21.683], [6.227, -0.712, 21.487], [0.979, -0.754, 23.44], [4.482, 3.126, 21.97], [2.729, 4.534, 21.486], [4.78, 8.374, 19.844], [0.893, 3.466, 19.911], [6.232, 5.789, 23.072], [6.226, 4.538, 21.485], [6.585, 4.824, 19.358], [0.369, 8.651, 19.431], [10.202, 1.21, 18.582], [4.482, -0.754, 23.443], [4.69, 5.483, 19.523], [6.233, 7.262, 21.684], [3.344, 2.871, 19.161], [9.72, 4.538, 21.486], [6.021, -0.571, 19.369], [9.484, -0.423, 19.392], [9.732, 2.013, 21.683], [2.732, 0.54, 23.07], [8.085, 7.496, 18.184], [4.482, 4.495, 23.442], [8.062, 1.21, 16.068], [7.666, 0.618, 19.095], [0.944, 6.083, 19.623], [5.036, 2.507, 12.824], [3.582, 5.907, 15.091], [9.797, 4.318, 14.703], [2.674, 0.797, 18.393], [6.264, 4.367, 12.332], [7.93, 8.667, 19.838], [4.417, 8.738, 12.845], [2.826, -0.476, 17.733], [5.927, 3.559, 15.361], [6.416, 1.765, 14.486], [3.714, 1.576, 19.043], [1.72, 0.114, 14.508], [5.936, 3.303, 10.647], [4.129, 9.664, 17.574], [1.892, 4.339, 17.702], [9.951, 3.712, 17.64], [8.276, 2.307, 17.926], [4.1, 8.678, 14.132], [5.593, 4.051, 16.59], [4.662, 7.438, 16.15]]}, "run_times": ["melt and quench of 2 cells with the learned potential PET-MAD, 64 runs (164 atoms): 3,859 to 5,714 s each on 4 vCPUs (AMD EPYC, Intel Xeon).", "r²SCAN relaxation, 127 runs (164 atoms): 118 to 786 s each on 16 vCPUs (AMD EPYC, Intel Xeon).", "HSE06 single point, 4 runs (164 atoms): 453 to 815 s each on 16 vCPUs (AMD EPYC, Intel Xeon)."]}